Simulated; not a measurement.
{"formula": "Ti3WN4", "space_group": "Pm-3m", "property": "pair of antisites", "of": {"defect": "Ti and W on each other's sites", "charge": 0}, "method": {"name": "r²SCAN supercell, relaxed in a fixed cell", "program": "dft", "known_error": "It wasn't checked against measurement; in seven tests a larger cell changed it by up to 0.34 eV, and may change it by more where the two atoms aren't neighbours or leave their sites."}, "notes": ["The values leave out spin–orbit coupling."], "values": {"energy_to_exchange_two_nearby_atoms_eV": null}, "structure": {"cell": {"a": 4.253}, "sites": [["Ti", "3c", 0, 0.5, 0.5], ["W", "1a", 0, 0, 0], ["N", "1b", 0.5, 0.5, 0.5], ["N", "3d", 0.5, 0, 0]], "relaxed_in": "r²SCAN", "starting_structure": "an ordered model of a disordered alloy, made by putting other elements into a structure from the Materials Project or the Crystallography Open Database and relaxing it with the learned potential PET-OMat"}, "ground_state": {"method": "r²SCAN", "program": "dft", "energy_above_hull_meV_per_atom": 138, "magnetic_order": "none"}, "notes_on_the_results": {"notes": ["Its energy isn't settled. The crystal itself has a lower form, into which the defect lets it relax. With both atoms back on their own sites, the supercell of 72 atoms relaxes to 10 meV per atom under the crystal, or 0.71 eV in all. There W has moved furthest, by 0.28 Å, and to within 0.1 Å the space group is P1. In a metal, so small a gain may come from the sampling of k-points. In a supercell of 72 atoms that repeats every 9.5 Å, the calculation gave −0.52 eV for the exchange of Ti–W (3.01 Å). The swap is set against the supercell relaxed without it, which lies 0.71 eV under the undistorted crystal. A lone swap's energy in this crystal may be very different, so nothing here counts as a value. A learned potential (PET-OMat) finds the crystal itself ready to distort, as DFT does, so DFT started from the undistorted crystal. Other minima weren't looked for, and one may be lower."]}, "run_times": {"this_property": ["The learned potential PET-OMat, relaxations of a supercell with an antisite pair (72 atoms, 1 defect position): 28 s on 16 vCPUs (AMD EPYC).", "r²SCAN relaxation in a fixed cell (72 atoms, 3×3×3 k-mesh, 17 steps): 3.6 min on 16 vCPUs (Intel Xeon).", "r²SCAN relaxation in a fixed cell (72 atoms, 3×3×3 k-mesh, 11 steps): 7 s on one H100 GPU.", "r²SCAN single point, 4 runs: from 19 s (8 atoms, 1,944 k-points) to 4.1 min (72 atoms, 6×6×6 k-mesh) on 16 vCPUs (AMD EPYC), summing to 7.5 min.", "r²SCAN single point (8 atoms, 243 k-points): 16 s on 4 vCPUs (Intel Xeon Platinum 8488C).", "r²SCAN single point (72 atoms, 6×6×6 k-mesh): 9 s on one H100 GPU.", "Together these used 3.1 vCPU-hours and 16 s of an H100.", "Its runs, timed or not, include those on the perfect crystal."]}}